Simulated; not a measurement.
{"formula": "C11H8IN3O", "space_group": "P-1", "property": "relaxed structure and formation energy", "method": {"name": "r²SCAN+rVV10", "program": "dft", "known_error": "On molecular and organic crystals with hydrogen in our tests, none with a Hubbard U, it put 14 formation energies 0.1 eV per atom below their measured enthalpies, and made volumes 5% too small, on average. Its competing phases and elements may have used any of our builds. Put on one zero, their energies agreed within 0.13 meV per atom in nine of ten, but about one magnetic run in fifty ended in another state."}, "notes": ["The values with spin–orbit coupling rest on a further run, with no atom moved. All the others leave it out.", "The hull is built from a list of measured and predicted phases of these elements, in the same method. Most of those were relaxed by a learned potential and then loosely by DFT, which in a few left the potential's cell as it was.", "The formation energy leaves out zero-point energy, which matters with so much hydrogen, and in our tests those of compounds rich in N–H bonds lay 0.06 to 0.19 eV per atom below their measured enthalpies.", "The cohesive energy is relative to free atoms, and not to free molecules.", "An organic compound can lie far above the hull and still keep, since its bonds change only over high barriers.", "The groups are judged by their atoms' distances, and leave out bonds to metals.", "A label such as C1 counts that element's sites, in the structure's order.", "The formation energy is relative to graphite, H₂ molecules, O₂ molecules, N₂ molecules and solid I₂.", "Our list of phases has no other structure of this formula, so none was compared.", "In a crystal of molecules, the gap in r²SCAN+rVV10 was typically 35 to 45% narrower than by G₀W₀ in our tests."], "structure": {"cell": {"a": 5.887, "b": 7.419, "c": 12.852, "alpha": 80.42, "beta": 84.88, "gamma": 68.51}, "sites": [["C", "2i", 0.0167, 0.0048, 0.2107], ["C", "2i", 0.0418, 0.518, 0.2202], ["C", "2i", 0.0856, 0.905, 0.3112], ["C", "2i", 0.0909, 0.1242, 0.6147], ["C", "2i", 0.17, 0.5919, 0.6441], ["C", "2i", 0.1694, 0.4006, 0.8382], ["C", "2i", 0.1799, 0.6998, 0.5356], ["C", "2i", 0.2269, 0.9237, 0.8158], ["C", "2i", 0.3365, 0.0468, 0.6416], ["C", "2i", 0.3814, 0.5105, 0.7027], ["C", "2i", 0.4045, 0.947, 0.7414], ["H", "2i", 0.1556, 0.0221, 0.1529], ["H", "2i", 0.1664, 0.3226, 0.9174], ["H", "2i", 0.176, 0.2583, 0.4702], ["H", "2i", 0.2125, 0.5315, 0.1875], ["H", "2i", 0.2755, 0.8463, 0.3309], ["H", "2i", 0.4045, 0.1127, 0.2395], ["H", "2i", 0.4737, 0.0688, 0.5842], ["H", "2i", 0.4495, 0.4751, 0.3311], ["O", "2i", 0.3692, 0.721, 0.4983], ["N", "2i", 0.0367, 0.2303, 0.5138], ["N", "2i", 0.0418, 0.4227, 0.3175], ["N", "2i", 0.3817, 0.4141, 0.7999], ["I", "2i", 0.3343, 0.7838, 0.9685]], "relaxed_in": "r²SCAN+rVV10", "before_relaxation": {"source": "a measured one from the Crystallography Open Database", "space_group": "P-1", "cell": {"a": 5.955, "b": 7.713, "c": 13, "alpha": 78.85, "beta": 85.64, "gamma": 70.59}, "sites": [["C", "2i", 0.0049, 0.0012, 0.2105], ["C", "2i", 0.042, 0.5131, 0.2191], ["C", "2i", 0.0731, 0.9006, 0.31], ["C", "2i", 0.098, 0.126, 0.6155], ["C", "2i", 0.1606, 0.5958, 0.644], ["C", "2i", 0.1659, 0.4065, 0.8365], ["C", "2i", 0.1675, 0.7024, 0.5347], ["C", "2i", 0.2324, 0.9254, 0.8152], ["C", "2i", 0.337, 0.0476, 0.642], ["C", "2i", 0.3684, 0.5141, 0.7003], ["C", "2i", 0.4043, 0.9474, 0.7412], ["H", "2i", 0.1199, 0.0191, 0.1609], ["H", "2i", 0.1601, 0.3417, 0.9043], ["H", "2i", 0.1613, 0.2573, 0.4791], ["H", "2i", 0.1827, 0.5262, 0.1881], ["H", "2i", 0.2336, 0.8509, 0.3269], ["H", "2i", 0.4353, 0.1049, 0.2419], ["H", "2i", 0.4531, 0.0627, 0.5923], ["H", "2i", 0.4905, 0.4732, 0.3306], ["O", "2i", 0.3526, 0.7231, 0.4975], ["N", "2i", 0.0446, 0.2315, 0.5143], ["N", "2i", 0.0473, 0.4166, 0.3166], ["N", "2i", 0.3738, 0.4173, 0.7977], ["I", "2i", 0.3382, 0.7832, 0.9669]]}}, "values": {"formation_energy_eV_per_atom": -0.036, "energy_above_hull_meV_per_atom": 281, "cohesive_energy_eV_per_atom": 5.13, "band_gap_eV": 2.24, "gap_is_direct": false, "least_direct_gap_eV": 2.26, "density_g_per_cm3": 2.1, "volume_Å3_per_atom": 10.72, "magnetic_order": "none", "formation_energy_with_spin_orbit_eV_per_atom": -0.035, "band_gap_with_spin_orbit_eV": 2.21, "least_direct_gap_with_spin_orbit_eV": 2.22, "covalent_groups_of_non_metals_per_formula_unit": {"C11H8IN3O": 1}, "dimensions_of_bonding": 0, "is_polar": false, "nearest_neighbours_Å": {"H–N": 1.02, "C–H": 1.08, "C–O": 1.23, "C–N": 1.33, "C–C": 1.38, "C–I": 2.1}, "neighbours": {"C1, C3, C9 and C11": "1 H at 1.08 Å and 2 C at 1.38 to 1.40 Å (C–C–C 120 to 121°)", "C2, C6 and C10": "1 H at 1.08 to 1.09 Å, 1 N at 1.33 Å and 1 C at 1.39 Å (N–C–C 121 to 122°)", "C4 and C5": "1 N at 1.33 to 1.40 Å and 2 C at 1.39 to 1.50 Å", "C7": "1 O at 1.23 Å, 1 N at 1.36 Å and 1 C at 1.50 Å", "C8": "2 C at 1.39 Å (120° apart) and 1 I at 2.10 Å", "H1, H2, H4, H5, H6, H7 and H8": "1 C at 1.08 to 1.09 Å", "H3": "1 N at 1.02 Å, facing 1 O at 2.81 Å (N–H···O 139°, beyond van der Waals contact), with 1 N to the side at 2.18 Å (N–H···N 109°)", "O": "1 C at 1.23 Å", "N1": "1 H at 1.02 Å and 2 C at 1.36 and 1.40 Å (C–N–C 128°)", "N2 and N3": "2 C at 1.33 Å (116 to 117° apart)", "I": "1 C at 2.10 Å"}, "lowest_mixture_of_other_formulas": [{"formula": "C", "share_of_atoms": 0.417}, {"formula": "NH4I", "space_group": "P4/nmm", "share_of_atoms": 0.25, "formation_energy_eV_per_atom": -0.499, "structure_is_from": "the Materials Project"}, {"formula": "NH4CH2O2N", "space_group": "Ibam", "share_of_atoms": 0.229, "formation_energy_eV_per_atom": -0.731, "structure_is_from": "the Materials Project"}, {"formula": "C3H6N6", "space_group": "P2_1/c", "share_of_atoms": 0.104, "formation_energy_eV_per_atom": -0.23}], "energy_above_that_mixture_meV_per_atom": 281}, "measured": ["Measured at 298 K: a = 5.955 Å, b = 7.713 Å, c = 13.000 Å, α = 78.85°, β = 85.64° and γ = 70.59° (Khavasi et al., CrystEngComm, 2014; COD 7214468). The relaxed volume is 6.8% smaller. In the measured cell, the relaxed fractional coordinates put every atom but H within 0.10 Å of its measured place, and every H within 0.25 Å. A measured place of H is often rough, above all where it was found with X-rays, which hardly see H and put it too near the atom that it is bonded to.", "Measured: volume 11.51 Å³/atom (298 K, diffraction).", "Measured: volume 11.25 Å³/atom (173 K, diffraction)."], "notes_on_the_results": {"notes": ["DFT reaches this structure both by itself and after a learned potential has taken the relaxation's first steps. No distortion of lower symmetry was looked for, except any that an order of spins or orbitals brings, so the crystal may be unstable against one.", "Its volume ends 7% smaller than in the measured structure from which it began. The calculation leaves out thermal and zero-point expansion.", "The strongest bonds, judged by their lengths, form separate C₁₁H₈ON₃I groups, and the shortest contact between those is H–O at 2.18 Å. Between atoms other than H it is O–O at 3.07 Å.", "No moments survive from a start with parallel spins.", "The band gap is indirect, from a point near k = (0.41, −0.19, 0.03) to the zone-boundary point k = (0, 0.5, 0.5). The least direct gap lies at a point near k = (0.03, 0.18, 0.47). Here k is in the reciprocal axes of the conventional cell."]}, "run_times": {"relaxation_and_ground_state": ["The learned potential PET-MAD, first guess at the structure, which DFT may not use (48 atoms): 45 s on 4 vCPUs (AMD EPYC).", "r²SCAN+rVV10 single point, 3 runs (48 atoms): from 9 s (18 k-points) to 14 s (24 k-points, spin-polarised) on 16 vCPUs (AMD EPYC), summing to 36 s.", "r²SCAN+rVV10 relaxation, 5 runs (48 atoms): from 11 s (24 k-points, 2 steps) to 37 s (24 k-points, 16 steps) on 16 vCPUs (AMD EPYC), summing to 1.9 min.", "r²SCAN+rVV10 single point with band energies, 3 runs (48 atoms, 24 k-points): from 10 s (bands at 30 k-points) to 20 s (bands at 85 k-points) on 16 vCPUs (AMD EPYC), summing to 49 s.", "r²SCAN+rVV10+SOC single point with band energies (48 atoms, 18 k-points, bands at 14 k-points): 20 s on 16 vCPUs (AMD EPYC).", "Together these used 62 vCPU-minutes."]}}